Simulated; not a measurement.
{"formula": "Tl2LaYS4", "space_group": "P2/m", "property": "orbital make-up of the electronic states", "method": {"name": "r²SCAN+rVV10, with Löwdin's projections of the states", "program": "our DFT code", "known_error": "In our tests on 61 crystals, our DFT code and VASP agreed within 0.05 eV on a centre and 1 point on a share nine times in ten, but another choice of orbitals often changes a share by 10 to 60% of itself, and typically moves a centre by 0.1 eV, or by 0.3 for an early metal's d and 0.7 for a metal's p."}, "notes": ["Our DFT code projects the states on free atoms' orbitals, made orthogonal by Löwdin's method, and our own script averages over energy, so counts and shares are approximate.", "A shell's centre is the mean energy of the middle 80% of its filled states, over all its element's atoms, and its marks are the means around their 10% and 90% points. Its count includes its share of the bonds, so a formally empty shell has one too.", "Energies are from the valence-band top, and states are counted down to −12 eV, or −17 for Tl 6s, Tl 6p, La 5d, Y 4d and S 3p. A shell may have gaps between its marks, so its centre is a mean and needn't be a level. Weight in a distant band can pull a mark far out, and the centre too.", "The shares of the highest filled and the lowest empty state are means over any states that are degenerate with them. Those within 0.3 eV can differ, since a flatter band nearby can outweigh that state.", "The rest of the states lies in shells that aren't named, such as most elements' outer s, or in no orbital, as between the atoms. Most metals' empty p shells aren't projected on, so their neighbours' counts and shares take in part of that weight.", "The d shells of La and Y are wide enough to take in part of the neighbours' states, so their weight in the filled states can be too high.", "The f shell of La is empty in the free atom, so its count is mixed in from other states, and its weight in the filled states depends much on the projection.", "r²SCAN puts the empty f levels of La too low, so their share of the lowest empty states can be too high.", "These states are calculated without spin–orbit coupling, which would split Tl 6p.", "The remaining notes are on the crystal's structure and ground state.", "The gap in r²SCAN+rVV10 is typically 20 to 30% too narrow, by our tests.", "With spin–orbit coupling a gap in r²SCAN+rVV10 is usually too narrow, so it needn't be nearer the real one than the gap without."], "structure": {"cell": {"a": 7.15, "b": 4.121, "c": 7.783, "beta": 107.75}, "sites": [["Tl", "1a", 0, 0, 0], ["Tl", "1e", 0.5, 0.5, 0], ["La", "1f", 0, 0.5, 0.5], ["Y", "1g", 0.5, 0, 0.5], ["S", "2m", 0.2476, 0, 0.7063], ["S", "2n", 0.2771, 0.5, 0.298]], "relaxed_in": "r²SCAN+rVV10", "starting_structure": "a calculated one from the Alexandria database"}, "values": {"filled_shells": {"Tl 6s": {"electrons_per_atom": 1.9, "centre_eV": -4.42, "lower_mark_eV": -5.9, "upper_mark_eV": -1.1}, "Tl 6p": {"electrons_per_atom": 0.9, "centre_eV": null, "lower_mark_eV": null, "upper_mark_eV": -1.9}, "La 5d": {"electrons_per_atom": 1.8, "centre_eV": null, "lower_mark_eV": null, "upper_mark_eV": -1.5}, "La 4f": {"electrons_per_atom": 0.2, "centre_eV": -1.76, "lower_mark_eV": -4.4, "upper_mark_eV": -0.8}, "Y 4d": {"electrons_per_atom": 1.7, "centre_eV": null, "lower_mark_eV": null, "upper_mark_eV": -1.5}, "S 3p": {"electrons_per_atom": 4.7, "centre_eV": -2.32, "lower_mark_eV": -3.9, "upper_mark_eV": -1.2}}, "shares_within_0.3_eV_of_the_valence_band_top_percent": {"S 3p": 70, "Tl 6s": 20, "La 4f": 4, "La 5d": 1, "Tl 6p": 1, "Y 4d": 1, "the rest": 3}, "shares_within_0.3_eV_of_the_conduction_band_bottom_percent": {"Tl 6p": 25, "Y 4d": 23, "La 5d": 23, "S 3p": 13, "La 4f": 5, "Tl 6s": 1, "the rest": 11}, "shares_of_the_highest_filled_state_percent": {"S 3p": 72, "Tl 6s": 21, "La 4f": 5, "the rest": 2}, "shares_of_the_lowest_empty_state_percent": {"Tl 6p": 65, "S 3p": 17, "La 4f": 6, "the rest": 13}}, "ground_state": {"method": "r²SCAN+rVV10", "program": "our DFT code", "energy_above_hull_meV_per_atom": 17, "magnetic_order": "none"}, "notes_on_the_results": {"notes": ["Part of Tl 6p lies far down, among the s bands, which pull its lower mark down to −12.1 eV, and can pull its centre too, which comes out at −4.58 eV, so neither is given as a value.", "Part of La 5d lies far down, among the s bands, which pull its lower mark down to −12.1 eV, and can pull its centre too, which comes out at −3.77 eV, so neither is given as a value.", "Part of Y 4d lies far down, among the s bands, which pull its lower mark down to −12.0 eV, and can pull its centre too, which comes out at −3.63 eV, so neither is given as a value."]}, "run_times": {"this_property": ["Our DFT code, r²SCAN+rVV10 single point with density of states (8 atoms, 96 k-points, 896-point k-mesh for the density of states): 15 s on 16 vCPUs (AMD EPYC)."]}}